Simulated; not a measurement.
{"formula": "Ca2Pt5Be4", "space_group": "Fmmm", "property": "relaxed structure and formation energy", "method": {"name": "r²SCAN", "program": "our DFT code", "known_error": "On alloys and other crystals with few anions or none in our tests, it missed measured formation enthalpies by 0.05 eV per atom and volumes by 1.5% on average. Its competing phases and elements may have used any of our builds. Put on one zero, their energies agreed within 0.13 meV per atom in nine of ten, but about one magnetic run in fifty ended in another state."}, "notes": ["A learned potential took the relaxation's first steps, and DFT finished it. No distortion of lower symmetry was looked for, except any that an order of spins or orbitals brings, so the crystal may be unstable against one.", "The values with spin–orbit coupling rest on a further run, with no atom moved. All the others leave it out. In our tests on six compounds, our DFT code and VASP differed by 0.01 eV per atom on average in the coupling's effect on the formation energy.", "The hull is built from a list of measured and predicted phases of these elements, in the same method. Most of those were relaxed by a learned potential and then loosely by DFT, which in a few left the potential's cell as it was.", "In our tests the cohesive energies of 22 transition metals missed by 0.4 eV per atom on average, and a compound carries its elements' errors in proportion.", "The states at the Fermi level are averaged over about 0.1 eV.", "A label such as Pt1 counts that element's sites, in the structure's order.", "The formation energy is relative to fcc Ca, fcc Pt and hcp Be.", "Our list of phases has no other structure of this formula, so none was compared."], "structure": {"cell": {"a": 5.545, "b": 9.56, "c": 12.985}, "sites": [["Ca", "8i", 0, 0, 0.3675], ["Pt", "4a", 0, 0, 0], ["Pt", "8e", 0.25, 0.25, 0], ["Pt", "8f", 0.25, 0.25, 0.25], ["Be", "16m", 0, 0.1595, 0.13]], "relaxed_in": "r²SCAN", "before_relaxation": {"source": "a calculated one from the Alexandria database", "space_group": "Fmmm", "cell": {"a": 5.576, "b": 9.601, "c": 13.141}, "sites": [["Ca", "8i", 0, 0, 0.3671], ["Pt", "4a", 0, 0, 0], ["Pt", "8e", 0.25, 0.25, 0], ["Pt", "8f", 0.25, 0.25, 0.25], ["Be", "16m", 0, 0.1608, 0.1297]]}}, "values": {"formation_energy_eV_per_atom": -0.869, "energy_above_hull_meV_per_atom": 17, "cohesive_energy_eV_per_atom": 5.21, "band_gap_eV": 0.0, "states_at_fermi_level_per_eV_per_atom": 0.24, "unenhanced_sommerfeld_coefficient_mJ_per_K2_per_mol_of_atoms": 0.57, "density_g_per_cm3": 10.53, "volume_Å3_per_atom": 15.65, "magnetic_order": "none", "formation_energy_with_spin_orbit_eV_per_atom": -0.845, "band_gap_with_spin_orbit_eV": 0.0, "states_at_fermi_level_with_spin_orbit_per_eV_per_atom": 0.25, "dimensions_of_bonding": 3, "is_polar": false, "nearest_neighbours_Å": {"Pt–Be": 2.26, "Ca–Pt": 3.16}, "neighbours": {"Ca": "10 Pt (4 at 3.16, 4 at 3.25 and 2 at 3.26 Å), 8 Be (4 at 3.16, 2 at 3.26 and 2 at 3.44 Å) and 1 Ca at 3.44 Å", "Pt1": "4 Be at 2.27 Å, 4 Pt at 2.76 Å and 4 Ca at 3.26 Å [distorted icosahedron]", "Pt2": "4 Be at 2.35 Å, 4 Pt (2 at 2.76 and 2 at 2.77 Å) and 4 Ca at 3.25 Å [2 more Pt at 3.25 Å]", "Pt3": "4 Be at 2.26 Å, 2 Pt at 2.77 Å and 4 Ca at 3.16 Å", "Be": "5 Pt (2 at 2.26, 1 at 2.27 and 2 at 2.35 Å), 4 Be (1 at 3.05, 2 at 3.27 and 1 at 3.38 Å) and 4 Ca (2 at 3.16, 1 at 3.26 and 1 at 3.44 Å)"}, "lowest_mixture_of_other_formulas": [{"formula": "CaPt3Be2", "space_group": "P6/mmm", "share_of_atoms": 0.545, "formation_energy_eV_per_atom": -0.931, "structure_is_by_analogy": true}, {"formula": "CaPt2Be2", "space_group": "P4/nmm", "share_of_atoms": 0.455, "formation_energy_eV_per_atom": -0.833, "structure_is_from": "Alexandria"}], "energy_above_that_mixture_meV_per_atom": 17}, "notes_on_the_results": {"notes": ["The relaxed crystal is itself among the listed phases, one from Alexandria.", "No lower state came from starting with parallel spins.", "Its electrons could fill whole bands, but these overlap the next by at least 1.33 eV."]}, "run_times": {"relaxation_and_ground_state": ["The learned potential PET-MAD, first guess at the structure, which DFT may not use (11 atoms): 13 s on 4 vCPUs (AMD EPYC).", "Our DFT code, r²SCAN single point, 3 runs (11 atoms): from 9 s (192 k-points, light settings) to 18 s (504 k-points) on 4 vCPUs (Intel Xeon), summing to 44 s.", "Our DFT code, r²SCAN single point, 2 runs (11 atoms, 192 k-points, spin-polarised, light settings): 9 to 14 s each on 16 vCPUs (AMD EPYC).", "Our DFT code, r²SCAN relaxation (11 atoms, 245 k-points, 7 steps): 34 s on 4 vCPUs (AMD EPYC 9R45).", "Our DFT code, r²SCAN single point with band energies (11 atoms, 256 k-points, bands at 244 k-points): 41 s on 4 vCPUs (Intel Xeon 6975P-C).", "Our DFT code, r²SCAN single point with density of states (11 atoms, 108 k-points, 864-point k-mesh for the density of states): 16 s on 4 vCPUs (Intel Xeon 6975P-C).", "Our DFT code, r²SCAN+SOC single point with density of states (11 atoms, 108 k-points, 864-point k-mesh for the density of states): 36 s on 16 vCPUs (AMD EPYC).", "Together these used 26 vCPU-minutes."]}}